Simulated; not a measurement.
{"formula": "Cs2ZnCrS4", "space_group": "Fddd", "property": "magnetic ordering temperature, exchange couplings and magnons", "method": {"name": "r²SCAN+rVV10 fit to collinear orders' energies, with a classical Monte Carlo", "program": "The DFT code and UppASD 6.0.2", "known_error": "On insulators in our tests, it came within a quarter of the measured ordering temperature for 8 of 17, and was mostly too high."}, "notes": ["These values belong to the calculated collinear order, which may well not be the real one, and another order would have others.", "The couplings are from the energies of collinear orders, with the relaxed crystal held. 11 runs were made, in cells of up to 32 atoms. The k-meshes have 10 to 20 points.", "The model leaves out anisotropy, which can hold a collinear order against a small gain.", "The Curie–Weiss temperature is much rougher than an ordering temperature, and can have the wrong sign where couplings compete.", "A coupling's neighbours are the number of such pairs that an atom of its first site has, on average.", "With the same couplings, quantum spins S would have mean-field and Curie–Weiss temperatures (S + 1)/S times as large as these classical ones.", "For Cr, Mn, Fe and Ni, r²SCAN's couplings are about 1.2 to 2.2 times too strong (judging by Alaei et al., arXiv:2504.15764). Classical spins order too low, which partly hides that in the temperature.", "The remaining notes are on the crystal's structure and ground state.", "Without a U, the gap in r²SCAN+rVV10 of a compound with moments on an open d shell can be several times too narrow.", "r²SCAN+rVV10 can choose the wrong magnetic order, or give one to a crystal that really has none."], "caution": "Some of these results are doubtful; see the notes after them.", "values": {"neel_temperature_K": null, "mean_field_temperature_K": null, "curie_weiss_temperature_K": -9.1, "model_keeps_the_order": false, "magnon_bandwidth_meV": null, "mean_spins_with_what_they_induce_μB": {"Cr": 2.0}, "chief_couplings": [{"pair": "Cr–Cr", "distance_Å": 5.7, "neighbours": 2, "spins": "opposed", "J_meV": -1.68}, {"pair": "Cr–Cr", "distance_Å": 7.1, "neighbours": 4, "spins": "25% opposed", "J_meV": 0.23}, {"pair": "Cr–Cr", "distance_Å": 7.37, "neighbours": 4, "spins": "half opposed", "J_meV": 0.11}, {"pair": "Cr–Cr", "distance_Å": 8.16, "neighbours": 4, "spins": "75% opposed", "J_meV": -0.08}]}, "structure": {"origin_choice": 2, "cell": {"a": 5.703, "b": 13.587, "c": 24.264}, "sites": [["Cs", "16g", 0.125, 0.125, 0.3011], ["Zn", "8a", 0.125, 0.125, 0.125], ["Cr", "8b", 0.125, 0.125, 0.625], ["S", "32h", 0.1072, 0.2834, 0.8244]], "relaxed_in": "r²SCAN+rVV10", "starting_structure": "a calculated one from the Alexandria database"}, "ground_state": {"method": "r²SCAN+rVV10", "program": "dft", "energy_above_hull_meV_per_atom": 38, "magnetic_order": "antiferromagnetic"}, "notes_on_the_results": {"notes": ["They are fitted to E = −Σ J e·e over pairs of unit vectors, so a positive J favours parallel spins. There are 4 couplings, out to 8.2 Å, which take in those of longer bonds. The fit misses the energies by 0.01 meV per spin, where those energies span 3.9 meV per spin.", "All of one atom's couplings add up to: Cr +3.99 meV. In such a sum each counts as positive where it favours this order. In the model, parallel spins lie 3.2 meV per spin above this order, with the structure held.", "Cooled in UppASD, the model ends in a spiral or canted state, 0.13 meV per spin below this order. That gain is 6.0% of the cooled state's energy. In that state the Cr–Cr pairs at 7.10 Å that are opposed in this order have a mean cosine of +0.71, and the Cr–Cr pairs at 7.37 Å that are opposed in this order have a mean cosine of 0.00.", "In a classical Monte Carlo (UppASD) the cooled state orders at 7.4 K, against 16 K in mean field. Since that state isn't the collinear order that was calculated, neither of its temperatures is given as a value."]}, "run_times": {"this_property": ["r²SCAN+rVV10 single point, 9 runs (32 atoms, spin-polarised): from 13 s (15 k-points) to 34 s (12 k-points) on 16 vCPUs (Intel Xeon), summing to 3.1 min.", "r²SCAN+rVV10 single point, 2 runs (16 atoms, 20 k-points, spin-polarised): 28 to 37 s each on 4 vCPUs (Intel Xeon).", "UppASD, classical Heisenberg Monte Carlo temperature scan with the model's ground state (4 spins and 28 couplings per cell, supercells of some thousands of spins): 20 s on 16 vCPUs (Intel Xeon).", "Together these used 60 vCPU-minutes."]}}